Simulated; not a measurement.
{"formula": "Ca4TlPbN2", "space_group": "Amm2", "property": "optical response and colour of a metal", "method": {"name": "r²SCAN", "program": "dft", "known_error": "In our tests on 21 metals, its reflectance near 633 nm missed the measured one by 4 percentage points in the median, but by 19 to 28 in copper, TiN and AuAl₂, and in an earlier test by 38 in VN."}, "notes": ["The spectrum is that of independent particles, without local fields or spin–orbit coupling. The free electrons' damping isn't calculated, but taken as 0.1 eV. The transitions between bands are smeared by 0.1 eV, and their lifetimes, which would smooth peaks and dips, are left out.", "A reflectance is a flat surface's at normal incidence, and the colour is that of its mirror reflection in daylight. They and ε are means over polarisations. The film is free-standing and has that mean ε, and the sunlight is AM1.5G. The sphere is far smaller than the wavelength, and a value for a range is a mean over photon energy.", "The lowest plasmon is taken as the first energy at which ε₁ rises through zero with an ε₂ under 2, or under 5 if that zero is sharp. The strongest peak of energy loss can lie far higher. Over 8 eV ε₁ often grazes zero, so the plasmon can be many eV wide, and another zero could have counted. Its energy hasn't been tested against measurement."], "structure": {"cell": {"a": 4.989, "b": 3.534, "c": 20.123}, "sites": [["Ca", "2a", 0, 0, 0], ["Ca", "2a", 0, 0, 0.1598], ["Ca", "2b", 0.5, 0, 0.4014], ["Ca", "2b", 0.5, 0, 0.5613], ["Tl", "2a", 0, 0, 0.8277], ["Pb", "2b", 0.5, 0, 0.7388], ["N", "2a", 0, 0, 0.5813], ["N", "2b", 0.5, 0, 0.9798]], "relaxed_in": "r²SCAN", "starting_structure": "a calculated one from the Open Quantum Materials Database"}, "values": {"unscreened_plasma_energy_of_free_electrons_eV": 3.53, "least_unscreened_plasma_energy_over_polarisations_eV": 0.34, "polarisation_of_plasmon_and_onset": "along b", "lowest_plasmon_eV": 10.7, "interband_onset_eV": null, "reflectance_percent": {"450 nm": 39, "550 nm": 48, "633 nm": 53, "650 nm": 54}, "permittivity_at_633_nm": {"ε1": 4.6, "ε2": 10}, "interband_ε2": {"0.5 eV": 20, "0.75 eV": 6.6, "1 eV": 5.1, "1.25 eV": 6.2, "1.5 eV": 6.0, "2 eV": 10, "3 eV": 11, "5 eV": 4.4}, "colour_CIELAB": {"L*": 74, "a*": 4, "b*": 10, "C*": 11}, "sunlight_absorbed_by_an_opaque_piece_percent": 49, "daylight_through_a_10_nm_film_percent": 42, "width_of_hyperbolic_range_eV": 1.99, "absorption_of_a_small_sphere_in_water_um2_per_um3": {"400 to 700 nm": 24, "700 to 1350 nm": 3.6}, "mean_interband_ε2_from_800_to_2500_nm": 7.5}, "ground_state": {"method": "r²SCAN", "program": "dft", "energy_above_hull_meV_per_atom": 0, "magnetic_order": "none"}, "notes_on_the_results": {"notes": ["The free electrons' plasma energy is 3.53 eV (2.5 along a, 5.6 along b and 0.3 along c). The plasmon is given for light polarised along b, where the crystal conducts best. That polarisation's ε₁ first rises through zero at 2.67 eV, but with an ε₂ of 2.6 that is too damped to count as a plasmon. With such a loss a zero counts only if its width is under a fifth of its energy, and this one's width is 1.33 eV. The lowest zero that is sharp, or has little loss, is the plasmon at 10.70 eV.", "Up to 8 eV, the mean ε₂ of the transitions between bands has local peaks of 11 at 1.8 eV and 12 at 2.9 eV. For light polarised along b, the ε₂ of the transitions between bands is already over 1 at 0.3 eV, the lowest energy that is looked at, so no onset is given. A clear window, in which it stays under 1 just above the plasmon, is looked for only where the plasmon lies under 5 eV.", "At 633 nm, by axis, ε is 7.1 + 23i along a, −5.6 + 2.6i along b and 12 + 5.9i along c. Depending on the polarisation, it reflects 52% along a, 74% along b and 34% along c, a contrast of 40 points.", "Between 0.5 and 5 eV, a small sphere of it in water absorbs with its most prominent peak at 2.19 eV, where its cross-section for each volume is 42 μm² per μm³ and ε is −3.2 + 2.1i for the polarisation that absorbs most. By 5 eV that cross-section has risen further, to 101. The sphere's plasmon needs ε₁ near −3.5 and a small ε₂.", "From 0.3 eV, the lowest energy that is looked at, to 2.29 eV the crystal is hyperbolic: ε₁ is negative for one polarisation and positive for another, and in both larger in size than ε₂. The loss matters least at 0.95 eV, where ε is 13 + 4.4i along a, −41 + 10i along b and 17 + 4.1i along c. Its upper end is set by the negative ε₁, and just beyond it ε is −2.0 + 2.1i along b."]}, "run_times": {"this_property": ["r²SCAN single point with independent-particle optics (8 atoms, 384 k-points, 192-point k-mesh for the optics, 111 bands, k·p interpolation between the k-points): 2.9 min on 4 vCPUs (Intel Xeon)."]}}